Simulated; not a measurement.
{"fragment": "SiBr2Cl2", "formula": "SiBr2Cl2", "face": "Mo₅Si₃(110)", "about": "Part of a network of reactions for the thermal atomic layer deposition of Mo5Si3 on itself. The slab was cut from the crystal at rev-vdW-DF2's lattice (a = 9.661, c = 4.905 Å), and is 6.8 Å thick, with its lowest 39% of atoms held and Si outermost. In rev-vdW-DF2 it had the lowest surface energy of 18 endings of 3 low-index faces that aren't polar, each in its smallest cell, at chemical potentials midway between those of the film's equilibria with its two neighbouring solids. In rev-vdW-DF2's tests of this slab with Cl, CO and an adatom, a finer k-mesh than the energies' moved an energy of adsorption by up to 0.01 eV (0.7%), a wider cell (where the site was the same) by 0.010 eV (0.5%), and more held layers by 0.11 eV (5.8%), where the percentages are of those energies' mean size.", "method": "Plane-wave PAW DFT. rev-vdW-DF2 made the structures and vibrations, from starts that learned potentials proposed, and r²SCAN+rVV10, optB88-vdW and RPBE are single points on those structures. optB88-vdW is close kin to rev-vdW-DF2, so their agreement shows little, and RPBE has no dispersion, so it binds large fragments too weakly. A star marks what is adsorbed. Each fragment is alone in its cell on a clean face, where a film that grows is crowded and rough. Energies are electronic, with no zero-point energy unless they say so. The slab is Mo30Si24, with its lowest 21 atoms held, in a cell of 1.01 nm² by 25 Å, with a dipole correction. Its k-mesh is 2×2 shifted for structures and 3×3 for energies, which are extrapolated from a Gaussian smearing of 0.2 eV. Each energy had a search for lower electronic states. rev-vdW-DF2's also tested for a magnet, and the other methods have spin only where it found one. Free molecules and solids were relaxed in rev-vdW-DF2 too, in cells and meshes of their own, and each method has one cutoff for them and the slab. Atoms count as bonded within 1.22 times the sum of their covalent radii plus 0.1 Å, and hollows of different stacking aren't told apart. Wavenumbers are with the slab held still, so by the reduced mass the stretch of a bond to one of its atoms is too low, by up to about half where that atom is much the lighter.", "search": "The learned potential PET-MAD relaxed 112 starts, which were made by bringing the free molecule down onto the face, so a form that lies behind a barrier isn't among them. It then tried 96 changes to the lowest. Another learned potential relaxed 144 more starts. DFT relaxed 5 of the proposed structures.", "known_errors": ["Against 9 binding energies of H, O and small molecules on Ru, Rh and Ir, derived from measurements, the mean absolute error was 0.33 eV (29% of the mean size) in rev-vdW-DF2, 0.49 (43%) in r²SCAN+rVV10, 0.33 (29%) in optB88-vdW and 0.29 (25%) in RPBE. In rev-vdW-DF2, all of them were too strong. RPBE's error is mostly that of NH₃ and two alkanes, which it binds too weakly or not at all. In rev-vdW-DF2, 7 differences between them of over 0.2 eV (0.61 on average) were 25% off, and 100% had the right sign. So rev-vdW-DF2 missed our pass mark (0.2 eV and 25%, with differences under 50% off and 85% right in sign). Trends between faces are barely tested. No measured case had a halogen, a precursor or a large ligand, or was on Mo or a compound.", "A random 75 early fragments were searched again, about three times as hard and from another seed. In rev-vdW-DF2 that found a state over 0.1 eV lower (3% of a mean formation energy) in 6 of them, by at most 0.8 eV. The larger ones among them had had about 50 to 65 starts on PET-MAD, where later ones have 112."], "adsorption_energy_eV": {"reaction": "SiBr2Cl2(g) → SiBr2Cl2*", "rev-vdW-DF2": -0.47, "r²SCAN+rVV10": -0.5, "optB88-vdW": -0.59, "RPBE": 0.26, "range": "0.85 eV, 187% of their mean size (0.12 eV without RPBE)", "signs": "differ, but only by RPBE's"}, "formation_energy_eV": {"reaction": "2 HCl(g) + SiH4(g) + 2 HBr(g) → SiBr2Cl2* + 4 H2(g)", "rev-vdW-DF2": -3.53, "r²SCAN+rVV10": -3.72, "optB88-vdW": -3.75, "RPBE": -2.42, "range": "1.33 eV, 40% of their mean size (0.22 eV without RPBE)", "signs": "agree"}, "desorption": {"about": "Whole, by detailed balance with an ideal gas, assuming that every collision sticks with no barrier, on 15 sites a nm². It may react sooner. The adsorbate's atoms vibrate harmonically on a rigid slab, with imaginary modes and those under 50 cm⁻¹ raised to that, which understates the entropy of what is loosely bound.", "°C": [200, 300, 400], "rev-vdW-DF2_zero_point_change_on_adsorbing_eV": 0.02, "free_energy_of_adsorption_at_10_Pa_eV": {"rev-vdW-DF2": [0.83, 1.09, 1.34], "r²SCAN+rVV10": [0.8, 1.06, 1.31], "optB88-vdW": [0.71, 0.97, 1.22]}, "log10_rate_constant_per_s": {"rev-vdW-DF2": [12.6, 13.2, 13.7], "r²SCAN+rVV10": [12.2, 13.0, 13.4], "optB88-vdW": [11.3, 12.2, 12.8], "range": [1.3, 1.0, 0.9]}, "unbound_at_this_structure_or_too_weakly_bound_for_a_rate_in": ["RPBE"]}, "in_rev-vdW-DF2": {"bonded": "no bond to the slab", "bonds_to_the_slab_Å": "none, and the nearest contact is 3.78 Å", "own_bonds_Å": {"Cl1–Si2": 2.04, "Si2–Cl3": 2.04, "Si2–Br4": 2.21, "Si2–Br5": 2.21}, "bader_charge_e": -0.05, "bader_charges_e": {"Cl1": -0.72, "Si2": 2.68, "Cl3": -0.71, "Br4": -0.64, "Br5": -0.65}, "work_function_eV": {"clean": 4.92, "with_it": 4.81}, "largest_move_of_a_slab_atom_Å": 0.01, "wavenumbers_cm-1": "9 11 13 19 24 30 99 110 160 167 168 302 463 537 578", "poses_and_their_eV_above_it_on_the_structures_mesh": [["no bond to the slab", 0.0], ["Br to 1 Mo", 0.05]], "structure_Å": "Cl1 0.00 0.00 3.53; Si2 -1.74 -1.04 3.74; Cl3 -2.18 -1.23 5.72; Br4 -1.51 -3.04 2.83; Br5 -3.37 0.05 2.71"}, "run_times": ["a search for a fragment's poses with the learned potential PET-MAD (59 atoms): 492 s on 16 vCPUs (AMD EPYC).", "relaxations with a learned potential, and not DFT (59 atoms): 15 s on one shared H100.", "rev-vdW-DF2 relaxation of a slab, 6 runs (54 to 59 atoms): 20 to 339 s each on 16 vCPUs (AMD EPYC, Intel Xeon).", "rev-vdW-DF2 single point on a slab, with a search for lower electronic states, 3 runs (54 to 59 atoms): 17 to 273 s each on 16 vCPUs (AMD EPYC, Intel Xeon).", "r²SCAN+rVV10 single point on a slab, with a search for lower electronic states, 2 runs (54 to 59 atoms): 51 to 82 s each on 16 vCPUs (AMD EPYC).", "optB88-vdW single point on a slab, with a search for lower electronic states, 2 runs (54 to 59 atoms): 27 to 41 s each on 16 vCPUs (AMD EPYC, Intel Xeon).", "RPBE single point on a slab, with a search for lower electronic states, 2 runs (54 to 59 atoms): 22 to 41 s each on 16 vCPUs (AMD EPYC, Intel Xeon).", "rev-vdW-DF2 force constants of an adsorbate by finite differences in the DFT code (59 atoms): 1,076 s on 16 vCPUs (Intel Xeon)."]}